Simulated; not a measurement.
{"subject": "GaAlAs₂ with Si on 6.25% of the As sites (1.4×10²¹ cm⁻³)", "series": ["Dopants on 6.25% of the As sites of GaAlAs₂ (1.4×10²¹ cm⁻³)", "Si on As in GaAlAs₂"], "host": {"name": "GaAlAs₂", "space_group": "P-4m2", "conventional_vectors_ang": {"a": [0.0, -4.014, 0.0], "b": [4.014, 0.0, 0.0], "c": [0.0, 0.0, 5.669]}, "about": "Its lattice was relaxed beforehand in our DFT code, with r²SCAN. It's an ordered model of an alloy whose real crystals are usually disordered.", "conduction_edge_at": "R", "valence_edge_at": "Γ"}, "cell": {"about": "One neutral dopant in a periodic cell with the undoped lattice, so the dopants form an ordered array, all of them substitutional, with no pairs, clusters or compensating defects. It doesn't show whether so much can be dissolved, or how much of it would be active in a real sample. In particular, one neutral dopant can't form a negative DX centre by taking another's electron.", "formula": "Ga8Al8As15Si", "nearest_dopants_apart_ang": 9.8, "vectors_ang": [[0.0, 8.028, 5.669], [8.028, 0.0, -5.669], [-8.028, 0.0, -5.669]]}, "structure": {"method": "r²SCAN in VASP 6.6.1 (our patched build), on a k-mesh of 3×3×3, through Γ, with our own optimiser. PBEsol first relaxed 6 starts with no symmetry in a cell of 64 atoms: the dopant on its site, with its neighbours moved out or in, with a bond broken in either of two ways, and shaken. r²SCAN then relaxed the lowest few there, each with the symmetry that it nearly had, and the best once more with no symmetry and a bond stretched. The lowest, and up to three others that might be lower at this concentration, were then relaxed in this cell. A form with less symmetry is taken only if it's lower by about 0.03 eV. In r²SCAN, a dopant whose valence differs from the replaced atom's began with a moment, and unless one is given lost it, or was lower without it. A hybrid's own relaxation, which wasn't run, might trap a carrier that this leaves free.", "site": "As site, beside 2 Al and 2 Ga", "point_group": "mm2", "keeps_the_site's_symmetry": true, "dopant's_move_ang": 0.0, "bonds_ang": ["Ga 2.390", "Ga 2.390", "Al 2.429", "Al 2.429"], "the_replaced_atom's_bonds_ang": ["Al 2.454", "Al 2.454", "Ga 2.460", "Ga 2.460"], "atoms_near_the_dopant_ang": ["Si 0.000 0.000 0.000", "Ga 0.000 -1.950 -1.382", "Ga 0.000 1.950 -1.382", "Al 1.986 0.000 1.399", "Al -1.986 0.000 1.399", "As 2.013 -2.006 2.829", "As -2.013 -2.006 2.829", "As -2.013 2.006 2.829", "As 2.013 2.006 2.829", "As 0.000 4.013 -0.013", "As 0.000 -4.013 -0.013", "As 4.019 0.000 0.003", "As -2.000 -2.015 -2.844", "As 2.000 -2.015 -2.844", "As -4.019 0.000 0.003", "As -2.000 2.015 -2.844", "As 2.000 2.015 -2.844"]}, "lattice_strain": {"method": "r²SCAN in VASP 6.6.1 (our patched build): the doped cell's stress, less the undoped cell's and corrected for the plane waves' cutoff and the forces left on its atoms, over the host's stiffness. This is the strain that would free the cell, to first order, averaged over the dopant's orientations. It includes the free carriers' own effect. The bands below are at the undoped lattice, and the gap's further change is the undoped host's under this strain, in r²SCAN.", "known_error": "Against measured lattices, for 17 dopants in Si, Ge, diamond, GaAs, GaSb and two oxides, the median error in the strain over the dopants' density was 0.25 Å³, or 9%, with every sign right, which passed our check. In those oxides, Nb's in SrTiO₃ was 1% too large, and Sn's in In₂O₃ 37% too small. It has no layered host.", "mean_linear_strain_percent": 0.01, "by_axis_percent": {"across c": -0.004, "along c": 0.038}, "linear_strain_over_the_dopants'_density_ang3": 0.08, "gap's_further_change_eV": -0.002}, "bands": {"method": "Each method is a self-consistent run in VASP 6.6.1 (our patched build) on the structure above, with a Gaussian smearing of 0.08 eV and no spin–orbit coupling. Our own script unfolds its orbitals by projecting them on the host's Bloch states. A doped cell's band edge is where most of the weight of the host's edge state has gone, so the dopant's own states may lie in the gap beyond it. Where the dopant splits degenerate states, an edge or valley is the mean of those that fold onto one k-point of the cell. Changes are from the same cell with no dopant, and an edge's own shift is against the mean potential at the cores of the host's atoms beyond the dopant's neighbours. A share on an atom is that of the weight within all the atoms' spheres. Carriers count as free where over half of their orbital (or 35%, if that gives a whole number of them) lies on the host's few states nearest the edge, or nearly all on its nearest dozen, and the edge itself holds some. Two filled orbitals that share one such state evenly count as one. The plane waves reach 430 eV, with the PAW files Al_GW, As_GW, Ga_d_GW and Si_GW. The undoped host's Fermi surface for that many carriers comes from fine k-meshes of its primitive cell, in the same method, at 0 K, and gives the rigid bands' values. The unfolded band's shift and slope at 4 pairs of k-points then give the values with the dopant, and those with the same carriers in a uniform background in its place. Those points lie away from the array's Bragg planes, on HSE06's surface for the nearest of 0.5, 1, 2 or 3 carriers in the cell. An ordered array also slows an orbital just by mixing in the host's states that it folds nearby, as a random alloy wouldn't. So the slope is divided by that which the same mixture of up to 14 of the nearest would have in the rigid bands. The Fermi level and the edges keep the array's repulsion between those states, except among nearly level ones, whose mean is taken. The optical mass is ne²/ε₀ωp², with ωp unscreened, so a measured plasma edge lies lower by about √ε∞. It has no enhancement by phonons. None of these functionals has the carriers' dynamical screening, which narrows a real doped crystal's gap, and only the hybrid has part of their exchange. The absorption edge is the lowest vertical transition that the carriers don't block, whether or not it's allowed, with no excitons or band tails. The band that holds no carriers is taken to shift as its edge does. The array folds host states near the valence edge onto each other, and the dopant's self-consistent potential mixes them. The scattering potential is the root-mean-square matrix element between those that first become nearly level, about 0.23 eV from the edge and 0.78 Å⁻¹ apart, times the cell's volume. Where a second band is nearly level at the same wavevector, the mean includes the element with it too, which may be zero by symmetry. In the Born approximation the rate of scattering between them goes as its square. It isn't a mobility, and says nothing of scattering between other states. It's left out where the dopant mixes them strongly with further levels.", "known_error": "The masses missed our check against measured plasma energies: for 10 pairs of host and dopant, HSE06's median error was 32%, and the meta-GGAs' 19 to 34%. In HSE06, Mo in In₂O₃ got no mass, and counts as a miss. P in Ge was within 1%, Sn in In₂O₃ about 10% too light, C in GaAs 45% too heavy, and Nb in SrTiO₃ 65% too light. Two labs' masses for Al in ZnO themselves differ by a factor of 1.8. The rise of the absorption edge, or of the Fermi level over the valence edge, missed our check: for 10 donors in oxides and GaN, HSE06's was always above the measured one, by a median of 0.24 eV, or 82%, and the meta-GGAs' by 0.23 to 0.29 eV. It had the right order in 39 of the 41 pairs of one lab's samples that differ by over 0.05 eV. The gap's narrowing by carriers missed our check: for Si in β-Ga₂O₃ and Zn in GaAs, HSE06 gave only about 12% of that inferred from measurements, and the meta-GGAs about 5%. In our tests on F in ZnO and Al in Si, a cutoff of 620 eV with finer grids moved the meta-GGAs' change of gap, Fermi level and mass by at most 1%. For Al in 54 atoms of Si, a finer k-mesh moved HSE06's by 3%, 1% and under 1%. The array's shape matters. For 147 dopants in two shapes of cell, scaled to one concentration, r²SCAN's change of gap differed by a median of 0.012 eV (28% of it), and for one in ten by over 0.04 eV, or more than its own size. Between two shapes of cell, for 120 donors and acceptors in r²SCAN, the dopant's effect on the Fermi level differed by a median of 0.006 eV (2% of its depth), and for one in ten by over 0.04 eV (9%). Its effect on the mass differed by under 4% of the mass for nine in ten.", "HSE06, a screened hybrid": {"k_mesh": "2×2×2, shifted off Γ", "spin": "It was run without spin.", "outcome": "Each dopant gives 1 free hole to the host's valence band, or 1.4×10²¹ cm⁻³.", "undoped_gap_eV": 1.824, "gap_change_eV": -0.113, "conduction_edge": {"shift_eV": 0.1, "weight_kept_percent": 98, "on_the_dopant_percent": 1.8, "split_between": [{"shift_eV": 0.045, "weight_percent": 50}, {"shift_eV": 0.156, "weight_percent": 48}]}, "valence_edge": {"shift_eV": 0.213, "weight_kept_percent": 93, "on_the_dopant_percent": 8.1, "split_between": [{"shift_eV": 0.183, "weight_percent": 47}, {"shift_eV": 0.243, "weight_percent": 46}]}, "next_valleys": [{"band": "conduction", "at": "Γ", "from_the_edge_when_undoped_eV": 0.049, "change_eV": 0.048}, {"band": "conduction", "at": "0.94 of the way from Γ to M", "from_the_edge_when_undoped_eV": 0.254, "change_eV": -0.044}], "free_holes": {"with_the_dopant": {"fermi_level_below_the_valence_edge_eV": 0.242, "fermi_level_below_the_conduction_edge_eV": 1.953, "optical_mass_in_electron_masses": 0.477, "unscreened_plasma_energy_eV": 1.99}, "undoped_in_a_uniform_background": {"gap_change_eV": -0.009, "fermi_level_below_the_valence_edge_eV": 0.297, "absorption_edge's_rise_eV": 0.36, "optical_mass_in_electron_masses": 0.491, "unscreened_plasma_energy_eV": 1.96}, "undoped_with_rigid_bands": {"fermi_level_below_the_valence_edge_eV": 0.292, "absorption_edge's_rise_eV": 0.373, "optical_mass_in_electron_masses": 0.491, "optical_mass_by_axis": {"across c": 0.491, "along c": 0.49}, "unscreened_plasma_energy_eV": 1.96, "states_at_the_fermi_level_per_eV_cm3": 7.4e+21}}, "band_at_the_fermi_surface": {"slope_over_the_undoped_band's": 1.03, "at_each_pair_of_k_points": [1.02, 1.04, 1.04, 1.02], "with_only_the_seven_nearest_put_down_to_the_array": 1.02, "with_the_array's_own_slowing": 0.93, "weight_kept_percent": 75, "on_the_dopant_percent": 11.0, "mostly_in_its_shell": "p", "on_the_replaced_atom_when_undoped_percent": 4.8}, "scattering_potential_for_holes_eV_ang3": 100.0, "notes": ["It's given no absorption edge with the dopant, since the conduction band wasn't followed at that transition's k-point."]}, "r²SCAN, a meta-GGA": {"k_mesh": "6×6×6, shifted off Γ", "spin": "It was run without spin.", "outcome": "Each dopant gives 1 free hole to the host's valence band, or 1.4×10²¹ cm⁻³.", "undoped_gap_eV": 1.448, "gap_change_eV": -0.088, "conduction_edge": {"shift_eV": 0.117, "weight_kept_percent": 98, "on_the_dopant_percent": 1.8, "split_between": [{"shift_eV": 0.062, "weight_percent": 50}, {"shift_eV": 0.174, "weight_percent": 48}]}, "valence_edge": {"shift_eV": 0.206, "weight_kept_percent": 92, "on_the_dopant_percent": 8.5, "split_between": [{"shift_eV": -0.672, "weight_percent": 8}, {"shift_eV": 0.18, "weight_percent": 47}, {"shift_eV": 0.232, "weight_percent": 45}]}, "next_valleys": [{"band": "conduction", "at": "Γ", "from_the_edge_when_undoped_eV": 0.074, "change_eV": 0.037}, {"band": "conduction", "at": "0.94 of the way from Γ to M", "from_the_edge_when_undoped_eV": 0.303, "change_eV": -0.045}], "free_holes": {"with_the_dopant": {"fermi_level_below_the_valence_edge_eV": 0.234, "fermi_level_below_the_conduction_edge_eV": 1.594, "optical_mass_in_electron_masses": 0.498, "unscreened_plasma_energy_eV": 1.95}, "undoped_in_a_uniform_background": {"gap_change_eV": 0.026, "fermi_level_below_the_valence_edge_eV": 0.285, "absorption_edge's_rise_eV": 0.4, "optical_mass_in_electron_masses": 0.511, "unscreened_plasma_energy_eV": 1.92}, "undoped_with_rigid_bands": {"fermi_level_below_the_valence_edge_eV": 0.287, "absorption_edge's_rise_eV": 0.383, "optical_mass_in_electron_masses": 0.506, "optical_mass_by_axis": {"across c": 0.506, "along c": 0.507}, "unscreened_plasma_energy_eV": 1.93, "states_at_the_fermi_level_per_eV_cm3": 7.6e+21}, "rigid_bands'_change_with_spin_orbit_coupling": {"fermi_level's_depth_eV": 0.094, "optical_mass_percent": 19}}, "band_at_the_fermi_surface": {"slope_over_the_undoped_band's": 1.02, "at_each_pair_of_k_points": [1.0, 1.01, 1.02, 1.02], "with_only_the_seven_nearest_put_down_to_the_array": 1.0, "with_the_array's_own_slowing": 0.91, "weight_kept_percent": 72, "on_the_dopant_percent": 12.0, "mostly_in_its_shell": "p", "on_the_replaced_atom_when_undoped_percent": 4.8}, "scattering_potential_for_holes_eV_ang3": 100.0, "notes": ["It's given no absorption edge with the dopant, since the conduction band wasn't followed at that transition's k-point."]}, "TASK, a meta-GGA made for band gaps": {"k_mesh": "6×6×6, shifted off Γ", "spin": "It was run without spin.", "outcome": "Each dopant gives 1 free hole to the host's valence band, or 1.4×10²¹ cm⁻³.", "undoped_gap_eV": 1.993, "gap_change_eV": -0.103, "conduction_edge": {"shift_eV": 0.131, "weight_kept_percent": 98, "on_the_dopant_percent": 1.8, "split_between": [{"shift_eV": 0.067, "weight_percent": 50}, {"shift_eV": 0.196, "weight_percent": 48}]}, "valence_edge": {"shift_eV": 0.234, "weight_kept_percent": 91, "on_the_dopant_percent": 8.9, "split_between": [{"shift_eV": -0.694, "weight_percent": 8}, {"shift_eV": 0.206, "weight_percent": 46}, {"shift_eV": 0.264, "weight_percent": 45}]}, "next_valleys": [{"band": "conduction", "at": "Γ", "from_the_edge_when_undoped_eV": 0.159, "change_eV": 0.018}, {"band": "conduction", "at": "0.94 of the way from Γ to M", "from_the_edge_when_undoped_eV": 0.352, "change_eV": -0.063}], "free_holes": {"with_the_dopant": {"fermi_level_below_the_valence_edge_eV": 0.236, "fermi_level_below_the_conduction_edge_eV": 2.126, "optical_mass_in_electron_masses": 0.49, "unscreened_plasma_energy_eV": 1.96}, "undoped_in_a_uniform_background": {"gap_change_eV": 0.029, "fermi_level_below_the_valence_edge_eV": 0.294, "optical_mass_in_electron_masses": 0.503, "unscreened_plasma_energy_eV": 1.94}, "undoped_with_rigid_bands": {"fermi_level_below_the_valence_edge_eV": 0.296, "optical_mass_in_electron_masses": 0.499, "optical_mass_by_axis": {"across c": 0.499, "along c": 0.499}, "unscreened_plasma_energy_eV": 1.94, "states_at_the_fermi_level_per_eV_cm3": 7.4e+21}}, "band_at_the_fermi_surface": {"slope_over_the_undoped_band's": 1.02, "at_each_pair_of_k_points": [1.0, 1.01, 1.03, 1.02], "with_only_the_seven_nearest_put_down_to_the_array": 1.0, "with_the_array's_own_slowing": 0.9, "weight_kept_percent": 71, "on_the_dopant_percent": 12.0, "mostly_in_its_shell": "p", "on_the_replaced_atom_when_undoped_percent": 4.9}, "scattering_potential_for_holes_eV_ang3": 110.0}, "LAK, a meta-GGA made for gaps and bonding": {"k_mesh": "6×6×6, shifted off Γ", "spin": "It was run without spin.", "outcome": "Each dopant gives 1 free hole to the host's valence band, or 1.4×10²¹ cm⁻³.", "undoped_gap_eV": 1.808, "gap_change_eV": -0.097, "conduction_edge": {"shift_eV": 0.118, "weight_kept_percent": 98, "on_the_dopant_percent": 1.7, "split_between": [{"shift_eV": 0.066, "weight_percent": 50}, {"shift_eV": 0.171, "weight_percent": 48}]}, "valence_edge": {"shift_eV": 0.215, "weight_kept_percent": 91, "on_the_dopant_percent": 8.8, "split_between": [{"shift_eV": -0.669, "weight_percent": 8}, {"shift_eV": 0.19, "weight_percent": 46}, {"shift_eV": 0.241, "weight_percent": 45}]}, "next_valleys": [{"band": "conduction", "at": "Γ", "from_the_edge_when_undoped_eV": 0.142, "change_eV": 0.022}, {"band": "conduction", "at": "0.94 of the way from Γ to M", "from_the_edge_when_undoped_eV": 0.247, "change_eV": -0.04}], "free_holes": {"with_the_dopant": {"fermi_level_below_the_valence_edge_eV": 0.232, "fermi_level_below_the_conduction_edge_eV": 1.943, "optical_mass_in_electron_masses": 0.514, "unscreened_plasma_energy_eV": 1.92}, "undoped_in_a_uniform_background": {"gap_change_eV": 0.018, "fermi_level_below_the_valence_edge_eV": 0.284, "absorption_edge's_rise_eV": 0.333, "optical_mass_in_electron_masses": 0.526, "unscreened_plasma_energy_eV": 1.89}, "undoped_with_rigid_bands": {"fermi_level_below_the_valence_edge_eV": 0.285, "absorption_edge's_rise_eV": 0.323, "optical_mass_in_electron_masses": 0.522, "optical_mass_by_axis": {"across c": 0.521, "along c": 0.524}, "unscreened_plasma_energy_eV": 1.9, "states_at_the_fermi_level_per_eV_cm3": 7.7e+21}}, "band_at_the_fermi_surface": {"slope_over_the_undoped_band's": 1.02, "at_each_pair_of_k_points": [1.0, 1.02, 1.02, 1.02], "with_only_the_seven_nearest_put_down_to_the_array": 1.0, "with_the_array's_own_slowing": 0.9, "weight_kept_percent": 72, "on_the_dopant_percent": 12.0, "mostly_in_its_shell": "p", "on_the_replaced_atom_when_undoped_percent": 4.7}, "scattering_potential_for_holes_eV_ang3": 100.0, "notes": ["It's given no absorption edge with the dopant, since the conduction band wasn't followed at that transition's k-point."]}, "agreement": "The methods agree on the number of free carriers. At the undoped lattice the gap narrows in HSE06, r²SCAN, TASK and LAK. Against the rigid bands', the optical mass changes by no more than 8% in HSE06, r²SCAN, TASK and LAK."}, "repeat_in_a_second_code": {"method": "This case was drawn to be run in PBEsol in both VASP and Quantum ESPRESSO 7.5 (PseudoDojo's norm-conserving potentials, at 90 Ry), on the same structure and k-points. That tests the programs and potentials, and not the functional or our unfolding, since both take VASP's weights. Nor are these strains predictions, as the atoms aren't at rest in PBEsol.", "gap_change_eV": {"VASP": -0.073, "Quantum ESPRESSO": -0.073, "difference_percent": 0}, "valence_band's_slope_over_the_undoped_one's": {"VASP": 1.013, "Quantum ESPRESSO": 1.013, "difference_percent": 0}, "scattering_potential_for_holes_eV_ang3": {"VASP": 94, "Quantum ESPRESSO": 94, "difference_percent": 0}, "linear_strain_over_the_dopants'_density_ang3": {"VASP": -0.14, "Quantum ESPRESSO": -0.09, "difference_percent": 36}}, "run_times": ["PBEsol bands of the doped cell in Quantum ESPRESSO (32 atoms): 691 s on 32 vCPUs (AMD EPYC).", "PBEsol bands of the undoped cell in Quantum ESPRESSO (32 atoms): 601 s on 32 vCPUs (AMD EPYC)."]}